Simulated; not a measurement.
{"formula": "CuMg31O32", "space_group": "P4/mmm", "property": "Bader charges", "method": {"name": "r²SCAN+U (U = 3 eV on Cu), with Bader's analysis of the density", "program": "our DFT code", "known_error": "In our tests on over 100 crystals, our DFT code's and VASP's mean charges of an element differed by 0.01 e in the median, and by about 0.3 e at most, in perchlorates, where our DFT code's match a calculation with all the electrons."}, "notes": ["Sites are numbered by element in the order of the structure's list, and are given only where an element's atoms differ by 0.05 e or more.", "A Bader charge is not an oxidation state: in a salt it's usually smaller, and in an alloy it also counts how the atoms share the space.", "Our own script averages the atoms' charges, and gives any maximum of the density on a bond between two like atoms of a non-metal or metalloid to those atoms.", "The remaining notes are on the crystal's structure and ground state.", "In our tests on ten oxides and oxychlorides of divalent Cu, the gap in r²SCAN with a U missed measured ones by 0.4 eV on average, and was from 1.0 too narrow to 0.4 too wide.", "r²SCAN+U can choose the wrong magnetic order, or give one to a crystal that really has none.", "With a U, an order of the d orbitals can distort a crystal far more than it really does."], "caution": "The crystal's structure or ground state is in some doubt; see the notes after the results.", "structure": {"cell": {"a": 8.427, "c": 8.378}, "sites": [["Cu", "1a", 0, 0, 0], ["Mg", "1b", 0, 0, 0.5], ["Mg", "1c", 0.5, 0.5, 0], ["Mg", "1d", 0.5, 0.5, 0.5], ["Mg", "2e", 0, 0.5, 0.5], ["Mg", "2f", 0, 0.5, 0], ["Mg", "4j", 0.2496, 0.2496, 0], ["Mg", "4k", 0.2498, 0.2498, 0.5], ["Mg", "8s", 0.2508, 0, 0.2482], ["Mg", "8t", 0.2501, 0.5, 0.2498], ["O", "2g", 0, 0, 0.2428], ["O", "2h", 0.5, 0.5, 0.2505], ["O", "4i", 0, 0.5, 0.2513], ["O", "4l", 0.2569, 0, 0], ["O", "4m", 0.2479, 0, 0.5], ["O", "4n", 0.2507, 0.5, 0], ["O", "4o", 0.2498, 0.5, 0.5], ["O", "8r", 0.2496, 0.2496, 0.25]], "relaxed_in": "r²SCAN+U (U = 3 eV on Cu)", "starting_structure": "a guess, made by putting other elements into another crystal's structure, and relaxing or resizing it with learned potentials"}, "values": {"mean_charges_e": {"Cu": 1.18, "Mg": 1.74, "O": -1.73}, "charges_of_unlike_sites_e": {"O1": -1.62, "O2": -1.74, "O3": -1.74, "O4": -1.67, "O5": -1.74, "O6": -1.74, "O7": -1.74, "O8": -1.74}, "mean_basin_volumes_Å3": {"Cu": 8.7, "Mg": 4.4, "O": 14.0}}, "ground_state": {"method": "r²SCAN+U", "program": "our DFT code", "energy_above_hull_meV_per_atom": 7, "magnetic_order": "ferromagnetic", "kind_of_order_is_decided_in_this_method": false}, "notes_on_the_results": {"notes": ["The remaining notes are on the crystal's structure and ground state.", "The crystal's relaxation began in space group Pm-3m with 64 atoms in the primitive cell, and didn't keep that symmetry.", "The magnetic order is undecided, since the lowest states are too close to rank with confidence. The spins lie 8.4 Å or more apart and hardly couple, so they would be paramagnetic at all but the lowest temperatures."]}, "run_times": {"this_property": ["Our DFT code, r²SCAN+U single point with Bader charges (64 atoms, 150 k-points, spin-polarised): 2.6 min on 16 vCPUs (Intel Xeon)."]}}